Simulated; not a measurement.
{"property": "capture of carriers at a defect's level", "host": "wurtzite AlN", "formula": "AlN", "space_group": "P6_3mc", "defect": "Ge on a site of Al next to an interstitial N", "symbol": "Ge_Al–N_i", "level": "(0/-1)", "series": ["Capture at the levels of Ge_Al–N_i in wurtzite AlN", "Capture at the (0/-1) level of Ge_Al in wurtzite AlN, alone and with a neighbouring defect", "Capture at the (0/-1) level of N_i in wurtzite AlN, alone and with a neighbouring defect"], "method": "Every value is calculated by DFT, and not measured, in our plane-wave PAW DFT code. Each is under its method's name: the screened hybrid HSE06; DD-r²SCAN, which is r²SCAN with a share of 1/ε∞ = 0.236 of unscreened exact exchange; the middle-range hybrid HISS; or plain r²SCAN, whose gap is too narrow. The cell has 160 sites, on r²SCAN's lattice, with one mean-value k-point and smooth cutoffs centred on 480 eV (HSE06 and HISS) and 510 eV (DD-r²SCAN and r²SCAN). Each charge's start came from a search of many sites, shapes and spins in r²SCAN and HSE06, on an earlier build. HSE06 relaxed those starts. To find two states that a downhill path joins, one charge's structure is then given the other charge and relaxed. Each method relaxed both states at those spins, and followed each along the line through the minima, with closed shells kept unpolarised. Lower electronic states were searched for at both minima's structures, and not at the other points. The points take a looser SCF tolerance than the default, which moved a test's energy by under 0.2 meV. Where the carrier leaves its orbital on the defect, the difference of the two curves is extended as a straight line. Levels have Kumagai and Oba's correction (Phys. Rev. B 89, 195205), and count from that method's own band edges. The ions beyond the cell are added, as a second vibration that a point charge displaces, to the relaxation energies, Huang–Rhys factors, light, barriers and cross-sections. Cross-sections follow Alkauskas, Yan and Van de Walle (Phys. Rev. B 90, 075202), on each method's anharmonic curves. All take HSE06's electron–phonon coupling with the bands within 26 meV of the edge, uncorrected for the cell's charge, and a point charge's Sommerfeld factor at HSE06's harmonic mean mass. That analysis is by our own code. There is no spin–orbit coupling, dispersion term, vibrational entropy or narrowing of the gap by vibrations.", "lab_check": {"result": "This kind missed most of the marks that were set before it was compared with measurements. Only its levels passed. The figures are HSE06's, mostly for Si, Ge and GaN, and no gate oxide or silicon nitride was checked.", "levels": "Passed in HSE06 and DD-r²SCAN, and missed in the other two. 55 of 57 were found, and missed by 0.13 eV on average (10% of the gap), and by up to 0.67. DD-r²SCAN's missed by 0.13, HISS's by 0.18 and r²SCAN's by 0.28. Differences within a host missed by 0.14 eV, which is 90% of their mean size, though those over 0.2 eV had the right sign in 93% of pairs. The only three in oxides (Ga₂O₃ and ZnO) were all about 0.4 eV too shallow (34 to 71% of their depth). HSE06's gaps of GaN and AlN are 8% too narrow, and the other hybrids' 5 to 16% too wide. Oxides' gaps may be further off.", "relaxation_energies": "Missed. 20 were too large by 0.17 eV on average (53% of the measured mean), as an offset and not a factor, and the other hybrids' were larger still. In GaN about 0.07 eV of that comes from how the measured ones are defined. Changes within a host were good to 28%, and those over 0.1 eV had the right sign in 96% of pairs. Ten phonon energies were 37% too low, largely as they leave out the ions beyond the cell.", "light": "Missed. All 16 energies were too low, by 0.45 eV on average (17%; DD-r²SCAN's missed by 12% and HISS's by 11%) and by up to 1.3 in ZnO, though changes over 0.2 eV within a host all had the right sign. Ten widths in GaN were within 11% on average, but their order was unreliable.", "cross_sections": "Missed badly. 30 of 44 got a value. The 16 that release under three times their relaxation energy were off by a median factor of 10, and by up to 10⁵. The other 14 were off by a median factor of about 6,000, and by up to 10¹⁰ or more, nearly all too low, as were all 7 at attractive centres.", "barriers": "Missed. The cross-sections' own had a value for only 11, which missed by 0.02 eV on average, or as much as their size. Of the 16 classical barriers on the curves, 8 were under 0.1 eV, and the rest were 0.12 to 2.3 eV. So a high barrier or a small cross-section here doesn't show that the real capture is slow."}, "known_error": "A random sample, of 69 levels of 25 defects, was repeated in HSE06 in a cell about twice as large, at one k-point. In gaps over 2 eV the levels moved by 0.3% of the gap on average, the relaxation energies by 1.5% of their mean and the barriers by 5% of theirs. In narrower gaps those were 1.3%, 7% and 27%, the last mostly in a few cases. Cross-sections typically moved under twofold, but at worst by over 10⁵ (in Ge). By the later, fuller set of those repeats, about one in nine distances between the minima, and one in seven Huang–Rhys factors, moved by 10% or more. Searching 26 crossings in all coordinates changed their barriers by about 20% of their mean, and lowered 5 by over 0.1 eV. In a small cell, VASP's HSE06 repeated 172 sums of the two relaxation energies to 0.3% of their mean in the wider gaps, and to 0.5% in the narrower. In one more it ended in another electronic state, and was 55% higher. A barrier that rests on an extended curve is rough. Searching 61 defects again, with three times the random moves, found a lower state at 7 of their 183 stable charges (4%).", "definitions": "Q is the mass-weighted distance along the straight line from the higher charge's minimum (x = 0) to the lower's (x = 1). A charge's relaxation energy is its energy at the other's structure above its own minimum. Its phonon energy is from the cell's curvature along Q about that minimum, and its Huang–Rhys factor counts the phonons in its relaxation. A barrier on the curves is the least classical energy at which the two states meet, with the carrier at its band's edge. Tunnelling or a crossing off the line can make a real activation energy far lower, and a repulsive centre's field adds to it. Marcus's is (released − λ)²/4λ, for the mean relaxation energy λ, where the two are within twofold. A capture is inverted if it releases more than the final charge's relaxation energy. Light's energies are vertical ones, between the level and that band's edge. They're given where they lie in the gap and both charges keep the carrier on the defect, and don't show that it glows. A width is at half height, for a Gaussian. It takes one vibration along the line for all those in the cell, and so is narrower than they would give wherever soft and stiff ones both take part. A cross-section is for direct capture by many phonons alone, into one final structure, and is the coefficient over √(3kT/m), with the density-of-states mass. It leaves out capture through excited or hydrogen-like states, other vibrations, Auger capture and light, so a real one can be far larger. The carrier is taken to be in its band, though many oxides trap holes by themselves. A host's atom between the sites, with an empty site beside it, has sometimes just swung aside by about 1 Å, with its bonds whole. A small v is a vacancy.", "notes_with_values_in_HSE06_unless_they_name_another_method": ["Some of these results are doubtful; see the notes after them."], "band_gap_eV": {"HSE06": 5.59, "DD-r²SCAN": 6.65, "HISS": 6.62, "r²SCAN": 4.91}, "level_above_valence_band_eV": {"HSE06": 4.84, "DD-r²SCAN": 5.35, "HISS": 5.48, "r²SCAN": 4.16}, "distance_between_the_minima_u½Å": {"HSE06": 2.43, "DD-r²SCAN": 2.42, "HISS": 2.4, "r²SCAN": 2.46}, "longest_move_of_an_atom_Å": {"HSE06": 0.22, "DD-r²SCAN": 0.21, "HISS": 0.21, "r²SCAN": 0.22}, "part_of_each_relaxation_energy_from_ions_beyond_the_cell_eV": 0.2, "states": [{"charge": 0, "net_spin_μB": 0, "structure_in_HSE06": "One Ge lies 0.36 Å from a 4-fold site of Al, with 4 N at 1.74 to 1.88 Å. One N lies 0.93 Å from a 4-fold site of N, with 1 N at 1.46 Å, 1 Ge at 1.74 Å and 3 Al at 2.04 to 2.13 Å. Those two atoms are 1.74 Å apart.", "relaxation_energy_eV": {"HSE06": 1.44, "DD-r²SCAN": 1.52, "HISS": 1.57, "r²SCAN": 1.41}, "phonon_energy_meV": {"HSE06": 43, "DD-r²SCAN": 45, "HISS": 46, "r²SCAN": 43}, "Huang_Rhys_factor": {"HSE06": 30.0, "DD-r²SCAN": 31.0, "HISS": 31.0, "r²SCAN": 30.0}}, {"charge": -1, "net_spin_μB": 1, "structure_in_HSE06": "One N lies between the sites, with 1 N at 1.47 Å, 1 Ge at 1.79 Å and 3 Al at 2.02 to 2.23 Å. One Ge lies 0.57 Å from a 4-fold site of Al, with 4 N at 1.79 to 2.03 Å. Those two atoms are 1.79 Å apart.", "relaxation_is_a_rough_one_from_an_extended_curve_in": "HSE06 and r²SCAN", "relaxation_energy_eV": {"HSE06": 1.43, "DD-r²SCAN": 1.53, "HISS": 1.55, "r²SCAN": 1.43}, "phonon_energy_meV": {"HSE06": 43, "DD-r²SCAN": 45, "HISS": 46, "r²SCAN": 43}, "Huang_Rhys_factor": {"HSE06": 30.0, "DD-r²SCAN": 31.0, "HISS": 31.0, "r²SCAN": 31.0}}], "electron_capture": {"reaction": "Ge_Al–N_i(0) + e⁻ → Ge_Al–N_i(-1)", "centre": "neutral", "energy_released_eV": {"HSE06": 0.75, "DD-r²SCAN": 1.3, "HISS": 1.13, "r²SCAN": 0.75}, "barrier_on_the_curves_eV": {"HSE06": 0.09, "DD-r²SCAN": 0.01, "HISS": 0.03, "r²SCAN": 0.09}, "Marcus's_barrier_eV": {"HSE06": 0.08, "DD-r²SCAN": 0.01, "HISS": 0.03, "r²SCAN": 0.08}, "absorbed_light_that_frees_the_carrier_eV": {"HSE06": 2.19, "DD-r²SCAN": 2.82, "HISS": 2.7, "r²SCAN": 2.16}, "direct_multiphonon_cross_section_at_300_K_cm²": {"HSE06": 3.9e-15, "DD-r²SCAN": 6.1e-14, "HISS": 2.6e-14, "r²SCAN": 4e-15}, "its_range_among_the_hybrids_in_decades": 1.2, "in_HSE06": {"coupling_eV_per_u½Å": 0.13, "coupling_taken_at": "Ge_Al–N_i(-1)", "Sommerfeld_factor_at_300_K": 1.0, "coefficient_at_300_K_cm³_per_s": 8.3e-08, "cross_section_cm²": {"150 K": 2.5e-15, "450 K": 5.4e-15}, "its_activation_energy_near_300_K_eV": 0.02}}, "hole_capture": {"reaction": "Ge_Al–N_i(-1) + h⁺ → Ge_Al–N_i(0)", "centre": "attractive", "energy_released_eV": {"HSE06": 4.84, "DD-r²SCAN": 5.35, "HISS": 5.48, "r²SCAN": 4.16}, "barrier_on_the_curves_eV": {"HSE06": "over 2.5", "DD-r²SCAN": "over 2.5", "HISS": "over 2.5"}, "Marcus's_barrier_eV": {"HSE06": 2.03, "DD-r²SCAN": 2.4, "HISS": 2.47, "r²SCAN": 1.32}, "emitted_light_eV": {"HSE06": 3.41, "DD-r²SCAN": 3.83, "HISS": 3.92, "r²SCAN": 2.75}, "its_width_at_0_K_eV": {"HSE06": 0.61, "DD-r²SCAN": 0.63, "HISS": 0.65, "r²SCAN": 0.6}, "doubts_on_the_cross_section": "In HSE06 the capture releases over three times its relaxation energy, where one vibration gives far too little, and other routes usually take over. An attractive centre often captures much faster through its hydrogen-like states.", "direct_multiphonon_cross_section_at_300_K_cm²": {"HSE06": "under 1e-24", "DD-r²SCAN": "under 1e-24", "HISS": "under 1e-24", "r²SCAN": "under 1e-24"}, "in_HSE06": {"coupling_eV_per_u½Å": 0.031, "coupling_taken_at": "Ge_Al–N_i(-1)", "Sommerfeld_factor_at_300_K": 16.0}}, "agreement_between_methods": {"the_level_lies": {"in the gap's upper half": "HSE06, DD-r²SCAN, HISS and r²SCAN"}, "the_lower_barrier_on_the_curves_is": {"the electron's": "HSE06, DD-r²SCAN, HISS and r²SCAN"}, "the_electron's_capture_is": {"not inverted": "HSE06, DD-r²SCAN, HISS and r²SCAN"}, "the_hole's_capture_is": {"inverted": "HSE06, DD-r²SCAN, HISS and r²SCAN"}, "range_of_λ_among_the_hybrids_as_percent_of_its_mean": 8}, "atoms_in_HSE06": {"orbital_that_takes_the_carrier": "By Löwdin's projections at x = 0.5 and one k-point, which can make like atoms differ, it has 32% on Ge1 (mostly p), 12% on N5 (mostly p), 11% on N3 (mostly p) and 11% on N4 (mostly p), and 4% on the half of the atoms that is furthest from the defect.", "bonds_and_near_distances_that_change_most_Å_from_0_to_-1": ["N5–Ge1 1.876 → 2.027", "Al3–N1 2.126 → 2.235", "N4–Ge1 1.856 → 1.958", "N3–Ge1 1.854 → 1.955", "N5–Al1 2.003 → 1.907", "Al4–N3 1.928 → 1.866"], "columns": "atom | place at x = 0, in Å from the defect's middle | move to x = 1, in Å | moments at x = 0 and 1, in μB | Bader charges likewise", "nearest_atoms": ["N1 | -0.76 -0.42 0.05 | 0.09 0.10 0.06 | 0.00 -0.01 | -1.44 -1.40", "Ge1 | 0.76 0.42 -0.05 | 0.16 0.09 0.08 | 0.00 0.28 | 2.10 1.52", "N2 | -1.52 -0.93 -1.09 | 0.12 0.05 0.05 | 0.00 0.00 | -1.63 -1.68", "N3 | 2.11 -0.60 -0.80 | 0.03 -0.11 -0.08 | 0.00 0.12 | -2.21 -2.25", "N4 | 0.56 2.11 -0.80 | -0.07 0.09 -0.08 | 0.00 0.12 | -2.21 -2.25", "N5 | 0.68 0.37 1.83 | -0.06 -0.03 0.20 | 0.00 0.13 | -2.20 -2.24", "Al1 | -1.05 -0.63 2.05 | 0.01 0.01 0.01 | 0.00 0.01 | 2.50 2.50", "Al2 | -2.68 0.24 -0.19 | 0.05 0.01 0.01 | 0.00 0.00 | 2.50 2.50", "Al3 | -1.13 -2.50 -0.20 | 0.03 0.01 0.00 | 0.00 0.00 | 2.50 2.50", "Al4 | 2.01 -2.43 -0.20 | 0.01 -0.01 -0.01 | 0.00 0.01 | 2.48 2.48"]}, "curves_in_HSE06": {"columns": "x | Q in u½Å | the cell's energy in eV above its own minimum, of Ge_Al–N_i(0) | of Ge_Al–N_i(-1). Brackets mark a point that the curve leaves out, as one charge's electrons are changing their state there or before it, and a dash one that wasn't obtained.", "points": ["-1.36 | -3.31 | 2.598 | –", "-1.00 | -2.44 | 1.401 | –", "-0.66 | -1.61 | 0.604 | –", "-0.33 | -0.80 | 0.146 | (1.622)", "0.00 | 0.00 | 0.000 | (1.175)", "0.25 | 0.61 | 0.082 | 0.710", "0.50 | 1.22 | 0.324 | 0.326", "0.75 | 1.82 | 0.713 | 0.083", "1.00 | 2.43 | 1.238 | 0.000", "1.33 | 3.23 | 2.104 | 0.140", "1.68 | 4.08 | 3.236 | 0.593", "2.05 | 4.99 | 4.621 | 1.387", "2.46 | 5.98 | 6.298 | 2.584"]}, "host_crystal": {"primitive_cell_Å": ["3.1071 0.0000 0.0000", "-1.5536 2.6908 0.0000", "0.0000 0.0000 4.9789"], "supercell_matrix": [[-4, 0, 0], [1, -2, 2], [2, 5, 0]], "nearest_image_Å": 12.4, "means_over_directions_in_r²SCAN": {"optical_permittivity": 4.24, "static_permittivity": 8.23, "mean_longitudinal_optical_phonon_meV": 113}, "masses_of_one_band_and_valley_in_HSE06": {"electron": {"density_of_states": 0.3, "harmonic_mean": 0.3}, "hole": {"density_of_states": 1.6, "harmonic_mean": 0.64}}}, "notes_on_the_results": {"notes_with_values_in_HSE06_unless_they_name_another_method": ["Ge_Al–N_i(-1) is never the lowest charge (a negative U), by at least 0.33 eV: 0 and -2 are equal at 4.51 eV from the valence band's edge."]}, "run_times": ["HSE06 relaxation and search for lower electronic states in our DFT code, 3 runs (161 atoms): 15 to 20 s each on one H100.", "HSE06 in our DFT code: both charges' relaxations, the points of both curves, and the searches for lower electronic states (161 atoms): 106 s on one H100.", "HSE06 relaxation of the perfect supercell, and band edges in the primitive cell, in our DFT code (160 atoms): 16 s on one H200.", "HSE06 electron–phonon couplings with the band edges in our DFT code (161 atoms): 93 s on one H100.", "DD-r²SCAN in our DFT code: both charges' relaxations, the points of both curves, and the searches for lower electronic states (161 atoms): 151 s on one H100.", "DD-r²SCAN relaxation of the perfect supercell, and band edges in the primitive cell, in our DFT code (160 atoms): 17 s on one H200.", "HISS in our DFT code: both charges' relaxations, the points of both curves, and the searches for lower electronic states (161 atoms): 140 s on one H100.", "HISS relaxation of the perfect supercell, and band edges in the primitive cell, in our DFT code (160 atoms): 34 s on one H200.", "r²SCAN in our DFT code: both charges' relaxations, the points of both curves, and the searches for lower electronic states (161 atoms): 466 s on 32 vCPUs (AMD EPYC 9755).", "r²SCAN relaxation of the perfect supercell, and band edges in the primitive cell, in our DFT code (160 atoms): 12 s on one H200."]}